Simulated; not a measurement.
{"material": "amorphous SiO₂/largely crystalline HfO₂ with an oxide layer of 75% Ti and 25% Mo", "family": "dipole layers between amorphous silica and largely crystalline hafnia", "design": {"dopant": "Ti", "codopant": "Mo", "share": 25}, "added_cations_1e14_per_cm2": {"Mo": 1.81, "Ti": 5.44}, "method": "Learned potentials made this structure. NEP89 quenched the two films, and PET-MAD relaxed them, and then, with every mass set to 25 u, melted the middle of the stack at 5000 K, held it at 3200 K for 4.5 ps, cooled it to 1400 K in 9 ps and then to 100 K, and relaxed it. r²SCAN at 500 eV (PAW, Γ point, dipole correction) then relaxed it for up to 12 steps, towards 0.12 eV/Å. Atoms tagged 0 stayed where the potentials put them, and those tagged 2 moved as one body. The undoped stacks' and crystalline oxides' values were calculated beforehand in the DFT code, with the same PAW files. A threshold shift is the vacuum step of a blank, which is the same stack with a layer of HfO₂, less this stack's.", "check_against_measurements": "This method missed its check: for six elements, differences between mean shifts were 0.32 V off, where 0.25 was allowed and predicting no change gives 0.44. That supports a large change's direction, and not its size. The other quantities are unchecked. No measured shift was compared for Mo. Measured with Ti alone, in other stacks: about +0.25 V for 1 nm of its oxide (Maeng et al., Applied Physics Letters 96, 082905, 2010).", "limits": "There is no silicon channel, gate metal or fixed charge, and the layer was put at the interface by hand. The potentials have no explicit long-range electrostatics. PET-MAD's energies favour large dipoles more than r²SCAN's do, so it probably exaggerates differences between layers. The slab's free faces can set its gap. The melt's height is fixed by an assumed volume for each oxide, which the added thickness mostly repeats.", "note": "This is one small glass. Its step scatters from glass to glass by 0.6 to 1.2 V, depending on the layer, so only the mean of many is a prediction. A state's shares are as the DFT code divides it among the atoms, and another division would give other shares.", "zero_of_the_shifts": "The blank only adds HfO₂ to HfO₂, which should shift nothing, yet its vacuum step lies 0.26 ± 0.05 V from that of the stack with no layer, for an unknown cause. So the zero of these shifts is unsure by about that much, and those from the blank were mostly more negative than the measured ones. This layer's mean shift is negative from the blank and positive from the stack with no layer, so the calculation doesn't show which way it moves a threshold.", "threshold_shift_of_all_cells_V": {"mean": -0.128, "standard_error": 0.061, "cells": 125, "mean_from_the_stack_with_no_layer": 0.131}, "r2SCAN": {"vacuum_step_hafnia_less_silica_eV": -1.851, "slab_gap_eV": 3.043, "highest_filled_state_shares": {"Si": 0.0, "O": 0.95, "Hf": 0.02, "Ti": 0.03, "Mo": 0.0}, "lowest_empty_state_shares": {"Si": 0.0, "O": 0.33, "Hf": 0.02, "Ti": 0.2, "Mo": 0.44}, "threshold_shift_V": -0.17, "largest_force_left_eV_per_angstrom": 0.1, "dopants": {"Mo": {"effective_coordination_number": 3.83, "oxygen_bond_angstrom": 1.787, "share_of_its_oxygens_on_Si": 0.0, "share_of_its_oxygens_on_Hf": 0.5}, "Ti": {"effective_coordination_number": 4.1, "oxygen_bond_angstrom": 1.84, "share_of_its_oxygens_on_Si": 0.19, "share_of_its_oxygens_on_Hf": 0.38}}, "Si_O_Si_bridges": 46, "oxygens_on_one_Si": 4, "O_O_bonds": 0}, "structure_from_the_learned_potentials": {"cell_angstrom": [10.5, 10.5, 29.0], "elements": "Si O O Si O O Si O O O O O O O O O O O Si Si O Si O O O O Si Si O O Si O O Si Si O Si O Si Si O O O O Si Si O O O O O O O Si Si O O O Si Si Si O O Si O O O Si O O O Si O Hf Hf O Hf O O O Hf O O Hf O O O O O O Hf Hf Hf O O O O Hf O Hf Hf O O Hf Hf O O Hf O Hf Hf O Hf O Hf O Hf O O O O O Hf O O Hf O O O Hf O O O O O O O O O O O Hf O Hf Ti O O O Ti O O O Mo Ti Ti O Ti Ti O O Mo O O O O O O O O O", "tags": "11011001011100100110111101100100010001010000011110010010001101101000101011122212211221222112121122221112122112222112111122112212112121122122111211111111111111111111111111", "positions_angstrom": [[4.056, 9.825, 11.328], [3.579, 6.717, 9.592], [6.627, 9.704, 5.224], [9.293, 1.867, 11.563], [7.121, 7.288, 9.536], [6.718, 4.893, 7.418], [4.509, 2.993, 8.131], [5.884, 2.922, 8.978], [7.6, 8.615, 7.516], [10.421, 0.629, 11.844], [5.624, 6.12, 11.305], [7.473, 4.724, 9.984], [5.556, 5.339, 5.081], [1.045, 4.351, 5.742], [4.002, 9.849, 9.708], [8.348, 3.036, 8.081], [1.243, 9.675, 5.355], [9.072, 2.659, 12.929], [1.751, 4.873, 11.911], [0.204, 8.68, 6.132], [4.138, 8.248, 11.708], [6.919, 0.053, 11.385], [2.664, 10.485, 11.889], [9.041, 9.284, 9.601], [4.457, 6.346, 7.2], [7.818, 1.37, 11.062], [4.116, 6.736, 11.13], [7.862, 9.688, 6.301], [9.864, 2.401, 6.044], [1.743, 3.952, 10.58], [4.021, 10.445, 8.241], [7.293, 3.114, 5.633], [2.915, 6.08, 5.108], [0.916, 2.859, 9.703], [3.371, 5.82, 8.263], [4.822, 3.277, 6.552], [7.117, 3.914, 8.662], [10.199, 8.196, 12.206], [1.555, 5.878, 5.997], [7.107, 6.143, 10.654], [3.652, 4.265, 8.681], [3.831, 10.454, 5.12], [1.917, 5.953, 7.578], [3.85, 1.557, 8.33], [6.113, 4.17, 6.079], [1.306, 0.233, 11.022], [8.363, 6.436, 11.631], [0.377, 5.704, 11.909], [5.352, 0.164, 11.873], [1.891, 1.73, 5.973], [5.171, 9.845, 7.259], [1.603, 1.423, 9.973], [8.015, 0.734, 6.79], [0.844, 2.901, 6.478], [9.919, 6.835, 11.361], [9.223, 9.119, 5.623], [2.683, 10.059, 7.405], [0.941, 3.118, 8.091], [10.493, 8.654, 9.285], [7.58, 8.766, 9.123], [2.395, 0.167, 5.918], [3.072, 5.82, 11.954], [7.806, 9.81, 12.532], [8.362, 2.306, 6.61], [1.111, 9.383, 10.165], [4.749, 7.971, 5.202], [0.517, 7.113, 5.74], [4.431, 6.442, 5.586], [6.667, 9.811, 9.94], [0.293, 8.938, 7.739], [9.933, 2.765, 10.363], [5.069, 9.499, 5.66], [2.208, 0.194, 19.42], [6.208, 1.849, 19.875], [8.76, 0.264, 18.622], [3.607, 9.052, 22.1], [4.725, 7.303, 22.388], [6.09, 0.3, 23.861], [5.102, 5.608, 18.143], [3.606, 5.557, 22.1], [4.722, 0.302, 22.386], [2.632, 5.453, 18.225], [4.306, 7.175, 16.353], [7.388, 9.046, 23.489], [3.607, 2.054, 22.098], [4.654, 9.225, 18.295], [8.858, 5.549, 22.1], [6.134, 2.046, 21.902], [8.532, 0.296, 23.911], [7.969, 2.494, 19.22], [8.857, 7.322, 18.616], [2.14, 9.05, 23.493], [1.181, 5.552, 19.722], [3.283, 3.804, 23.912], [4.78, 0.897, 16.004], [4.824, 1.833, 18.395], [8.532, 3.795, 23.91], [4.722, 3.805, 22.386], [8.537, 7.298, 23.917], [7.385, 2.046, 23.487], [3.436, 0.331, 17.742], [10.093, 9.103, 18.328], [10.329, 5.607, 18.287], [2.137, 2.052, 23.488], [3.704, 7.334, 18.284], [0.841, 3.803, 23.862], [8.859, 9.046, 22.1], [0.991, 9.058, 19.756], [2.195, 7.437, 19.741], [9.976, 7.298, 22.392], [9.972, 3.798, 22.387], [0.888, 9.041, 21.909], [7.388, 5.547, 23.489], [10.233, 0.374, 20.24], [6.174, 9.099, 19.73], [3.289, 7.305, 23.919], [1.143, 2.056, 19.752], [10.215, 7.299, 20.263], [0.082, 9.349, 14.876], [7.275, 1.004, 17.235], [6.136, 9.044, 21.905], [6.095, 7.298, 23.862], [3.782, 3.767, 18.547], [2.396, 2.303, 17.961], [6.091, 3.801, 23.86], [2.137, 5.553, 23.492], [10.318, 1.859, 18.056], [0.884, 2.046, 21.904], [5.206, 3.809, 20.147], [9.11, 3.869, 18.285], [6.135, 5.548, 21.904], [4.872, 7.316, 20.139], [0.885, 5.546, 21.906], [10.349, 3.719, 20.127], [1.321, 6.851, 15.365], [3.283, 0.304, 23.911], [8.857, 2.045, 22.096], [7.467, 0.197, 20.116], [0.846, 7.297, 23.867], [0.842, 0.302, 23.862], [5.324, 3.593, 16.694], [6.23, 5.726, 19.842], [7.386, 7.399, 20.058], [9.973, 0.297, 22.387], [5.004, 5.578, 16.064], [3.499, 4.892, 15.262], [1.959, 0.429, 16.279], [2.41, 3.713, 20.062], [9.251, 9.086, 13.427], [8.424, 7.772, 14.198], [7.634, 9.058, 18.252], [4.996, 0.246, 20.373], [1.604, 8.646, 15.584], [0.899, 1.922, 16.471], [8.202, 6.193, 15.112], [8.481, 6.766, 16.739], [1.75, 4.962, 15.0], [8.851, 3.062, 14.734], [6.445, 5.705, 14.998], [7.874, 5.27, 18.92], [6.136, 1.994, 16.255], [2.835, 8.969, 14.513], [9.341, 4.845, 14.56], [8.289, 3.493, 16.533], [6.96, 2.229, 14.711], [1.701, 4.153, 13.359], [2.246, 8.704, 17.399], [1.126, 3.724, 16.123], [10.036, 1.766, 15.298], [10.334, 7.111, 9.796]]}, "structure_after_r2SCAN": {"cell_angstrom": [10.5, 10.5, 29.0], "elements": "Si O O Si O O Si O O O O O O O O O O O Si Si O Si O O O O Si Si O O Si O O Si Si O Si O Si Si O O O O Si Si O O O O O O O Si Si O O O Si Si Si O O Si O O O Si O O O Si O Hf Hf O Hf O O O Hf O O Hf O O O O O O Hf Hf Hf O O O O Hf O Hf Hf O O Hf Hf O O Hf O Hf Hf O Hf O Hf O Hf O O O O O Hf O O Hf O O O Hf O O O O O O O O O O O Hf O Hf Ti O O O Ti O O O Mo Ti Ti O Ti Ti O O Mo O O O O O O O O O", "tags": "11011001011100100110111101100100010001010000011110010010001101101000101011122212211221222112121122221112122112222112111122112212112121122122111211111111111111111111111111", "positions_angstrom": [[4.063, 9.805, 11.328], [3.573, 6.714, 9.591], [6.627, 9.704, 5.224], [9.304, 1.792, 11.564], [7.142, 7.227, 9.499], [6.718, 4.893, 7.418], [4.509, 2.993, 8.131], [5.885, 2.922, 8.973], [7.6, 8.615, 7.516], [10.445, 0.588, 11.826], [5.619, 6.107, 11.293], [7.474, 4.692, 10.0], [5.556, 5.339, 5.081], [1.045, 4.351, 5.742], [4.013, 9.848, 9.708], [8.348, 3.036, 8.081], [1.243, 9.675, 5.355], [9.055, 2.529, 12.96], [1.749, 4.831, 11.885], [0.204, 8.68, 6.132], [4.13, 8.227, 11.705], [6.93, -0.029, 11.416], [2.673, 10.471, 11.884], [9.047, 9.23, 9.612], [4.457, 6.346, 7.2], [7.838, 1.273, 11.065], [4.107, 6.718, 11.128], [7.862, 9.688, 6.301], [9.864, 2.401, 6.044], [1.74, 3.942, 10.539], [4.021, 10.445, 8.241], [7.293, 3.114, 5.633], [2.915, 6.08, 5.108], [0.906, 2.832, 9.695], [3.371, 5.82, 8.263], [4.822, 3.277, 6.552], [7.117, 3.914, 8.662], [10.2, 8.142, 12.218], [1.555, 5.878, 5.997], [7.105, 6.117, 10.648], [3.652, 4.265, 8.681], [3.831, 10.454, 5.12], [1.917, 5.953, 7.578], [3.85, 1.557, 8.33], [6.113, 4.17, 6.079], [1.321, 0.204, 11.005], [8.366, 6.414, 11.62], [0.364, 5.646, 11.924], [5.363, 0.124, 11.894], [1.891, 1.73, 5.973], [5.171, 9.845, 7.259], [1.598, 1.396, 9.952], [8.015, 0.734, 6.79], [0.844, 2.901, 6.478], [9.928, 6.791, 11.356], [9.223, 9.119, 5.623], [2.683, 10.059, 7.405], [0.941, 3.118, 8.091], [10.504, 8.62, 9.284], [7.588, 8.719, 9.125], [2.395, 0.167, 5.918], [3.056, 5.795, 11.946], [7.797, 9.711, 12.569], [8.362, 2.306, 6.61], [1.126, 9.346, 10.161], [4.749, 7.971, 5.202], [0.517, 7.113, 5.74], [4.431, 6.442, 5.586], [6.668, 9.722, 9.98], [0.293, 8.938, 7.739], [9.932, 2.73, 10.385], [5.069, 9.499, 5.66], [2.155, -0.142, 19.419], [6.153, 1.521, 19.891], [8.71, -0.047, 18.638], [3.561, 8.714, 22.115], [4.679, 6.966, 22.404], [6.044, -0.037, 23.876], [5.066, 5.263, 18.154], [3.56, 5.22, 22.116], [4.676, -0.035, 22.402], [2.589, 5.125, 18.224], [4.371, 6.865, 16.374], [7.342, 8.709, 23.505], [3.561, 1.717, 22.114], [4.619, 8.894, 18.321], [8.812, 5.212, 22.116], [6.088, 1.709, 21.918], [8.486, -0.041, 23.927], [7.928, 2.153, 19.248], [8.806, 7.003, 18.637], [2.094, 8.713, 23.509], [1.135, 5.228, 19.724], [3.237, 3.467, 23.928], [4.734, 0.541, 16.014], [4.788, 1.501, 18.393], [8.486, 3.458, 23.926], [4.676, 3.468, 22.402], [8.491, 6.961, 23.933], [7.339, 1.708, 23.502], [3.406, -0.011, 17.744], [10.063, 8.772, 18.344], [10.296, 5.261, 18.294], [2.091, 1.715, 23.504], [3.678, 6.997, 18.282], [0.795, 3.466, 23.878], [8.813, 8.709, 22.115], [0.939, 8.737, 19.784], [2.14, 7.121, 19.709], [9.93, 6.961, 22.407], [9.926, 3.46, 22.403], [0.842, 8.704, 21.925], [7.342, 5.21, 23.505], [10.183, 0.052, 20.252], [6.132, 8.771, 19.746], [3.243, 6.968, 23.935], [1.102, 1.725, 19.751], [10.17, 6.958, 20.278], [0.059, 9.108, 14.895], [7.234, 0.696, 17.256], [6.09, 8.707, 21.921], [6.049, 6.961, 23.878], [3.737, 3.432, 18.543], [2.36, 1.968, 17.962], [6.045, 3.464, 23.876], [2.091, 5.216, 23.508], [10.289, 1.571, 18.059], [0.838, 1.709, 21.92], [5.155, 3.473, 20.16], [9.059, 3.533, 18.325], [6.089, 5.211, 21.92], [4.819, 6.972, 20.152], [0.839, 5.209, 21.922], [10.305, 3.389, 20.148], [1.337, 6.595, 15.36], [3.237, -0.033, 23.926], [8.811, 1.708, 22.112], [7.413, -0.125, 20.127], [0.8, 6.96, 23.883], [0.796, -0.035, 23.877], [5.27, 3.256, 16.678], [6.176, 5.387, 19.856], [7.329, 7.066, 20.063], [9.927, -0.04, 22.403], [5.033, 5.26, 16.058], [3.537, 4.647, 15.197], [1.906, 0.095, 16.283], [2.37, 3.381, 20.061], [9.208, 8.924, 13.48], [8.395, 7.569, 14.199], [7.597, 8.742, 18.28], [4.943, -0.08, 20.387], [1.604, 8.402, 15.554], [0.887, 1.629, 16.444], [8.189, 5.971, 15.103], [8.426, 6.487, 16.754], [1.784, 4.722, 14.974], [8.801, 2.824, 14.776], [6.471, 5.382, 14.975], [7.829, 4.942, 18.946], [6.082, 1.653, 16.254], [2.815, 8.725, 14.457], [9.323, 4.611, 14.64], [8.249, 3.187, 16.565], [6.937, 1.91, 14.731], [1.711, 4.033, 13.291], [2.275, 8.395, 17.353], [1.212, 3.403, 16.048], [9.996, 1.506, 15.31], [10.361, 7.072, 9.798]]}, "run_times": ["melt and quench of 2 cells with the learned potential PET-MAD, 64 runs (170 atoms): 2,052 to 5,872 s each on 4 vCPUs (AMD EPYC, Intel Xeon).", "r²SCAN relaxation, 127 runs (170 atoms): 117 to 719 s each on 16 vCPUs (AMD EPYC, Intel Xeon).", "HSE06 single point, 4 runs (170 atoms): 478 to 1,026 s each on 16 vCPUs (AMD EPYC, Intel Xeon)."]}